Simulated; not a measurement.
{"formula": "Ba8ZnGa2", "space_group": "C2/m", "property": "Bader charges", "method": {"name": "r²SCAN, with Bader's analysis of the density", "program": "our DFT code", "known_error": "In our tests on over 100 crystals, our DFT code's and VASP's mean charges of an element differed by 0.01 e in the median, and by about 0.3 e at most, in perchlorates, where our DFT code's match a calculation with all the electrons."}, "notes": ["Sites are numbered by element in the order of the structure's list, and are given only where an element's atoms differ by 0.05 e or more.", "A Bader charge is not an oxidation state: in a salt it's usually smaller, and in an alloy it also counts how the atoms share the space.", "Our own script averages the atoms' charges, and gives any maximum of the density on a bond between two like atoms of a non-metal or metalloid to those atoms.", "The remaining notes are on the crystal's structure and ground state.", "r²SCAN can give a metal moments that are too large, or that the real one lacks, and can choose the wrong order."], "caution": "Some of these results are doubtful; see the notes after them.", "structure": {"cell": {"a": 21.102, "b": 5.831, "c": 8.161, "beta": 105.92}, "sites": [["Ba", "4i", 0.0968, 0, 0.4407], ["Ba", "4i", 0.167, 0, 0.9634], ["Ba", "4i", 0.2933, 0, 0.6827], ["Ba", "4i", 0.4629, 0, 0.2005], ["Zn", "2a", 0, 0, 0], ["Ga", "4i", 0.311, 0, 0.2882]], "relaxed_in": "r²SCAN", "starting_structure": "a calculated one from the Alexandria database"}, "values": {"mean_charges_e": null}, "ground_state": {"method": "r²SCAN", "program": "our DFT code", "energy_above_hull_meV_per_atom": 18, "magnetic_order": "ferromagnetic", "kind_of_order_is_decided_in_this_method": false}, "notes_on_the_results": {"notes": ["A run for this analysis departs from the ground state's: a moment differs by 0.22 μB. So one of the two isn't converged, or they are in different states. For that reason its figures, which follow, don't count as the crystal's values.", "Bader charges, in e, as each element's mean: Ba +0.78, Zn −1.98 and Ga −2.13.", "Where an element's atoms differ, their charges by site are: Ba1 +0.70, Ba2 +0.88, Ba3 +0.79 and Ba4 +0.75.", "The atoms' regions have mean volumes, in Å³, of: Ba 39.6, Zn 57.1 and Ga 54.6.", "The remaining notes are on the crystal's structure and ground state.", "The magnetic order is undecided, since the lowest states are too close to rank with confidence."]}, "run_times": {"this_property": ["Our DFT code, r²SCAN single point with Bader charges, 2 runs (11 atoms, 200 k-points, spin-polarised): 2.9 to 5.4 min each on 16 vCPUs (AMD EPYC)."]}}